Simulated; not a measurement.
{"series": "Atoms on a site of S, in monolayer PdS₂", "what_changes": "what is put in", "about": "These values are gathered from the members' own records, and the series may have further members that aren't given here. A pair of members is compared in the methods that have both. The methods disagree on it if two put it in opposite orders, each by more than any stated margin, and it's otherwise too close to tell if one is within that margin. Signs are counted likewise. A percentage is null where the mean size is within the margin. Agreement between methods doesn't show that they're right.", "quantities": [{"quantity": "the neutral defect's formation energy, with every element from its own phase, in eV", "methods_and_checks": ["Plane-wave DFT, of single defects or pairs in free-standing monolayers, in cells of 72 to 252 sites at Γ, with no spin–orbit coupling. Each charge's lowest shape and spin was searched for, and charged cells are corrected to a lone defect. HSE06, r²SCAN+rVV10 and rev-vdW-DF2 are relaxed on their own lattices. The screened hybrid, whose exact exchange follows the sheet's screening, is a single point on HSE06's structure. X_Y is X on a site of Y, v a vacancy, ad an adatom and i an interstitial. The levels missed their lab check, by about 15% of the gap against 12 that were measured on substrates, and ordered those no better than chance. HSE06's type of doping was right in 24 of 26 cases. No formation energy was checked against a measurement."], "members": [{"member": "v_S", "HSE06": 2.28, "r²SCAN+rVV10": 2.12, "rev-vdW-DF2": 2.03}, {"member": "H_S", "HSE06": 2.02, "r²SCAN+rVV10": 1.99, "rev-vdW-DF2": 1.9}, {"member": "B_S", "HSE06": 2.15, "r²SCAN+rVV10": 1.96, "rev-vdW-DF2": 1.85}, {"member": "C_S", "HSE06": 2.77, "r²SCAN+rVV10": 2.6, "rev-vdW-DF2": 2.49}, {"member": "N_S", "HSE06": 2.38, "r²SCAN+rVV10": 2.02, "rev-vdW-DF2": 2.01}, {"member": "O_S", "HSE06": 0.05, "r²SCAN+rVV10": -0.24, "rev-vdW-DF2": -0.3}, {"member": "F_S", "HSE06": -0.36, "r²SCAN+rVV10": -0.75, "rev-vdW-DF2": -0.62}, {"member": "Si_S", "HSE06": 0.58, "r²SCAN+rVV10": 0.62, "rev-vdW-DF2": 0.52}, {"member": "P_S", "HSE06": 0.57, "r²SCAN+rVV10": 0.55, "rev-vdW-DF2": 0.56}, {"member": "Cl_S", "HSE06": 0.74, "r²SCAN+rVV10": 0.35, "rev-vdW-DF2": 0.43}, {"member": "Ge_S", "HSE06": 0.82, "r²SCAN+rVV10": 0.87, "rev-vdW-DF2": 0.72}, {"member": "Se_S", "HSE06": 0.05, "r²SCAN+rVV10": 0.12, "rev-vdW-DF2": 0.15}, {"member": "Br_S", "HSE06": 0.97, "r²SCAN+rVV10": 0.86, "rev-vdW-DF2": 0.91}, {"member": "Pd_S", "note": "Its reservoir is a metal that HSE06 suits poorly.", "HSE06": 1.83, "r²SCAN+rVV10": 2.14, "rev-vdW-DF2": 2.0}, {"member": "Sn_S", "note": "The defect bends or strains the whole cell, so its energies depend on the cell's size, and a substrate would change them.", "HSE06": 1.22, "r²SCAN+rVV10": 1.2, "rev-vdW-DF2": 1.03}, {"member": "Sb_S", "HSE06": 1.09, "r²SCAN+rVV10": 1.04, "rev-vdW-DF2": 0.96}, {"member": "Te_S", "HSE06": 0.23, "r²SCAN+rVV10": 0.32, "rev-vdW-DF2": 0.32}, {"member": "I_S", "HSE06": 1.25, "r²SCAN+rVV10": 1.17, "rev-vdW-DF2": 1.16}, {"member": "Au_S", "HSE06": 2.87, "r²SCAN+rVV10": 2.84, "rev-vdW-DF2": 2.6}, {"member": "Bi_S", "HSE06": 1.42, "r²SCAN+rVV10": 1.29, "rev-vdW-DF2": 1.18}], "agreement": {"margin": 0.1, "all methods": {"on_each_member's_sign": {"agree": 18, "disagree": 0, "too_close_to_tell": 2}, "on_each_pair's_order": {"agree": 169, "disagree": 5, "too_close_to_tell": 16}}, "r²SCAN+rVV10 against HSE06": {"on_each_member's_sign": {"agree": 18, "disagree": 0, "too_close_to_tell": 2}, "on_each_pair's_order": {"agree": 172, "disagree": 5, "too_close_to_tell": 13}, "mean_difference": -0.093, "mean_absolute_difference_as_percent_of_the_mean_size": 11.6, "mean_absolute_difference_in_changes_between_members_as_percent_of_their_mean_size": 18.0}, "rev-vdW-DF2 against HSE06": {"on_each_member's_sign": {"agree": 18, "disagree": 0, "too_close_to_tell": 2}, "on_each_pair's_order": {"agree": 174, "disagree": 2, "too_close_to_tell": 14}, "mean_difference": -0.151, "mean_absolute_difference_as_percent_of_the_mean_size": 14.6, "mean_absolute_difference_in_changes_between_members_as_percent_of_their_mean_size": 16.3}}}, {"quantity": "the (+1/0) level, in eV above the middle of each method's own gap", "methods_and_checks": ["Plane-wave DFT, of single defects or pairs in free-standing monolayers, in cells of 72 to 252 sites at Γ, with no spin–orbit coupling. Each charge's lowest shape and spin was searched for, and charged cells are corrected to a lone defect. HSE06, r²SCAN+rVV10 and rev-vdW-DF2 are relaxed on their own lattices. The screened hybrid, whose exact exchange follows the sheet's screening, is a single point on HSE06's structure. X_Y is X on a site of Y, v a vacancy, ad an adatom and i an interstitial. The levels missed their lab check, by about 15% of the gap against 12 that were measured on substrates, and ordered those no better than chance. HSE06's type of doping was right in 24 of 26 cases. No formation energy was checked against a measurement."], "members": [{"member": "v_S", "note": "HSE06's gap is 2.19 eV.", "HSE06": -1.32, "screened hybrid": -1.23, "r²SCAN+rVV10": -1.07, "rev-vdW-DF2": -1.01}, {"member": "H_S", "note": "HSE06's gap is 2.19 eV.", "HSE06": -0.3, "screened hybrid": -0.29, "r²SCAN+rVV10": -0.32, "rev-vdW-DF2": -0.37}, {"member": "B_S", "note": "HSE06's gap is 2.19 eV.", "HSE06": -1.24, "screened hybrid": -1.2, "r²SCAN+rVV10": -1.11, "rev-vdW-DF2": -1.03}, {"member": "C_S", "note": "No such level was found in or near the gap."}, {"member": "N_S", "note": "HSE06's gap is 2.19 eV.", "HSE06": -1.01, "screened hybrid": -0.92, "r²SCAN+rVV10": -0.86, "rev-vdW-DF2": -0.74}, {"member": "O_S", "note": "HSE06's gap is 2.19 eV.", "HSE06": -1.27, "screened hybrid": -1.19, "r²SCAN+rVV10": -1.11}, {"member": "F_S", "note": "HSE06's gap is 2.19 eV.", "HSE06": -1.42, "screened hybrid": -1.51, "rev-vdW-DF2": -1.14}, {"member": "Si_S", "note": "No such level was found in or near the gap."}, {"member": "P_S", "note": "HSE06's gap is 2.19 eV.", "HSE06": -1.0, "screened hybrid": -0.94, "r²SCAN+rVV10": -0.92, "rev-vdW-DF2": -0.83}, {"member": "Cl_S", "note": "HSE06's gap is 2.19 eV. At the charge +1 the carrier is lower when spread over the cell in r²SCAN+rVV10, where a higher state that holds it is counted.", "HSE06": -1.21, "screened hybrid": -1.27, "r²SCAN+rVV10": -1.32, "rev-vdW-DF2": -1.16}, {"member": "Ge_S", "note": "No such level was found in or near the gap."}, {"member": "Se_S", "note": "No such level was found in or near the gap."}, {"member": "Br_S", "note": "HSE06's gap is 2.19 eV. At the charge +1 the carrier is lower when spread over the cell in r²SCAN+rVV10, where a higher state that holds it is counted.", "HSE06": -1.14, "screened hybrid": -1.2, "r²SCAN+rVV10": -1.25, "rev-vdW-DF2": -1.1}, {"member": "Pd_S", "note": "No such level was found in or near the gap."}, {"member": "Sn_S", "note": "HSE06's gap is 2.19 eV. At the charge +1, r²SCAN+rVV10 has another shape or spin than HSE06, and rev-vdW-DF2 starts from that. At the charge +1 the carrier is lower when spread over the cell in r²SCAN+rVV10, where a higher state that holds it is counted.", "HSE06": -1.34, "screened hybrid": -1.25, "r²SCAN+rVV10": -1.34, "rev-vdW-DF2": -1.25}, {"member": "Sb_S", "note": "HSE06's gap is 2.19 eV.", "HSE06": -1.29, "screened hybrid": -1.25, "r²SCAN+rVV10": -1.11, "rev-vdW-DF2": -1.01}, {"member": "Te_S", "note": "No such level was found in or near the gap."}, {"member": "I_S", "note": "HSE06's gap is 2.19 eV.", "HSE06": -0.94, "screened hybrid": -1.0, "r²SCAN+rVV10": -1.05, "rev-vdW-DF2": -0.95}, {"member": "Au_S", "note": "HSE06's gap is 2.19 eV.", "HSE06": -0.73, "screened hybrid": -0.76, "r²SCAN+rVV10": -0.77, "rev-vdW-DF2": -0.72}, {"member": "Bi_S", "note": "HSE06's gap is 2.19 eV.", "HSE06": -1.3, "screened hybrid": -1.24, "r²SCAN+rVV10": -1.08, "rev-vdW-DF2": -0.98}], "agreement": {"margin": 0.1, "all methods": {"on_each_member's_sign": {"agree": 14, "disagree": 0}, "on_each_pair's_order": {"agree": 50, "disagree": 6, "too_close_to_tell": 35}}, "screened hybrid against HSE06": {"on_each_member's_sign": {"agree": 14, "disagree": 0}, "on_each_pair's_order": {"agree": 58, "disagree": 0, "too_close_to_tell": 33}, "mean_difference": 0.0186, "mean_absolute_difference_as_percent_of_the_mean_size": 5.5, "mean_absolute_difference_in_changes_between_members_as_percent_of_their_mean_size": 24.2}, "r²SCAN+rVV10 against HSE06": {"on_each_member's_sign": {"agree": 13, "disagree": 0}, "on_each_pair's_order": {"agree": 41, "disagree": 5, "too_close_to_tell": 32}, "mean_difference": 0.06, "mean_absolute_difference_as_percent_of_the_mean_size": 11.1, "mean_absolute_difference_in_changes_between_members_as_percent_of_their_mean_size": 49.8}, "rev-vdW-DF2 against HSE06": {"on_each_member's_sign": {"agree": 13, "disagree": 0}, "on_each_pair's_order": {"agree": 46, "disagree": 2, "too_close_to_tell": 30}, "mean_difference": 0.15, "mean_absolute_difference_as_percent_of_the_mean_size": 14.8, "mean_absolute_difference_in_changes_between_members_as_percent_of_their_mean_size": 49.0}}}, {"quantity": "the (0/-1) level, in eV above the middle of each method's own gap", "methods_and_checks": ["Plane-wave DFT, of single defects or pairs in free-standing monolayers, in cells of 72 to 252 sites at Γ, with no spin–orbit coupling. Each charge's lowest shape and spin was searched for, and charged cells are corrected to a lone defect. HSE06, r²SCAN+rVV10 and rev-vdW-DF2 are relaxed on their own lattices. The screened hybrid, whose exact exchange follows the sheet's screening, is a single point on HSE06's structure. X_Y is X on a site of Y, v a vacancy, ad an adatom and i an interstitial. The levels missed their lab check, by about 15% of the gap against 12 that were measured on substrates, and ordered those no better than chance. HSE06's type of doping was right in 24 of 26 cases. No formation energy was checked against a measurement."], "members": [{"member": "v_S", "note": "HSE06's gap is 2.19 eV.", "HSE06": 0.95, "screened hybrid": 0.95, "r²SCAN+rVV10": 0.88, "rev-vdW-DF2": 0.8}, {"member": "H_S", "note": "HSE06's gap is 2.19 eV.", "HSE06": 0.64, "screened hybrid": 0.56, "r²SCAN+rVV10": 0.45, "rev-vdW-DF2": 0.44}, {"member": "B_S", "note": "HSE06's gap is 2.19 eV.", "HSE06": -0.08, "screened hybrid": -0.05, "r²SCAN+rVV10": -0.02, "rev-vdW-DF2": 0.0}, {"member": "C_S", "note": "HSE06's gap is 2.19 eV.", "HSE06": 1.32, "screened hybrid": 1.24, "r²SCAN+rVV10": 1.07, "rev-vdW-DF2": 1.0}, {"member": "N_S", "note": "HSE06's gap is 2.19 eV.", "HSE06": 1.11, "screened hybrid": 1.06, "r²SCAN+rVV10": 0.9, "rev-vdW-DF2": 0.76}, {"member": "O_S", "note": "HSE06's gap is 2.19 eV.", "HSE06": 1.35, "screened hybrid": 1.29, "r²SCAN+rVV10": 1.06, "rev-vdW-DF2": 0.99}, {"member": "F_S", "note": "HSE06's gap is 2.19 eV.", "HSE06": 0.69, "screened hybrid": 0.69, "r²SCAN+rVV10": 0.57, "rev-vdW-DF2": 0.48}, {"member": "Si_S", "note": "HSE06's gap is 2.19 eV.", "HSE06": 1.19, "screened hybrid": 1.14, "r²SCAN+rVV10": 1.02, "rev-vdW-DF2": 0.99}, {"member": "P_S", "note": "HSE06's gap is 2.19 eV.", "HSE06": 0.58, "screened hybrid": 0.58, "r²SCAN+rVV10": 0.48, "rev-vdW-DF2": 0.4}, {"member": "Cl_S", "note": "HSE06's gap is 2.19 eV.", "HSE06": 0.69, "screened hybrid": 0.69, "r²SCAN+rVV10": 0.58, "rev-vdW-DF2": 0.5}, {"member": "Ge_S", "note": "HSE06's gap is 2.19 eV.", "HSE06": 1.03, "screened hybrid": 0.96, "r²SCAN+rVV10": 0.85, "rev-vdW-DF2": 0.83}, {"member": "Se_S", "note": "No such level was found in or near the gap."}, {"member": "Br_S", "note": "HSE06's gap is 2.19 eV.", "HSE06": 0.69, "screened hybrid": 0.69, "r²SCAN+rVV10": 0.59, "rev-vdW-DF2": 0.51}, {"member": "Pd_S", "note": "HSE06's gap is 2.19 eV.", "HSE06": 1.12, "screened hybrid": 1.08, "r²SCAN+rVV10": 0.98, "rev-vdW-DF2": 0.92}, {"member": "Sn_S", "note": "HSE06's gap is 2.19 eV.", "HSE06": 0.73, "screened hybrid": 0.65, "r²SCAN+rVV10": 0.57, "rev-vdW-DF2": 0.57}, {"member": "Sb_S", "note": "HSE06's gap is 2.19 eV.", "HSE06": 0.14, "screened hybrid": 0.15, "r²SCAN+rVV10": 0.11, "rev-vdW-DF2": 0.1}, {"member": "Te_S", "note": "No such level was found in or near the gap."}, {"member": "I_S", "note": "HSE06's gap is 2.19 eV.", "HSE06": 0.71, "screened hybrid": 0.71, "r²SCAN+rVV10": 0.6, "rev-vdW-DF2": 0.54}, {"member": "Au_S", "note": "HSE06's gap is 2.19 eV.", "HSE06": 0.57, "screened hybrid": 0.57, "r²SCAN+rVV10": 0.5, "rev-vdW-DF2": 0.44}, {"member": "Bi_S", "note": "HSE06's gap is 2.19 eV.", "HSE06": 0.02, "screened hybrid": 0.04, "r²SCAN+rVV10": 0.04, "rev-vdW-DF2": 0.04}], "agreement": {"margin": 0.1, "all methods": {"on_each_member's_sign": {"agree": 15, "disagree": 0, "too_close_to_tell": 3}, "on_each_pair's_order": {"agree": 111, "disagree": 0, "too_close_to_tell": 42}}, "screened hybrid against HSE06": {"on_each_member's_sign": {"agree": 16, "disagree": 0, "too_close_to_tell": 2}, "on_each_pair's_order": {"agree": 124, "disagree": 0, "too_close_to_tell": 29}, "mean_difference": -0.025, "mean_absolute_difference_as_percent_of_the_mean_size": 4.2, "mean_absolute_difference_in_changes_between_members_as_percent_of_their_mean_size": 9.1}, "r²SCAN+rVV10 against HSE06": {"on_each_member's_sign": {"agree": 16, "disagree": 0, "too_close_to_tell": 2}, "on_each_pair's_order": {"agree": 112, "disagree": 0, "too_close_to_tell": 41}, "mean_difference": -0.123, "mean_absolute_difference_as_percent_of_the_mean_size": 17.5, "mean_absolute_difference_in_changes_between_members_as_percent_of_their_mean_size": 21.4}, "rev-vdW-DF2 against HSE06": {"on_each_member's_sign": {"agree": 15, "disagree": 0, "too_close_to_tell": 3}, "on_each_pair's_order": {"agree": 114, "disagree": 0, "too_close_to_tell": 39}, "mean_difference": -0.174, "mean_absolute_difference_as_percent_of_the_mean_size": 24.5, "mean_absolute_difference_in_changes_between_members_as_percent_of_their_mean_size": 25.5}}}]}